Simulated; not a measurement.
{"formula": "Ti4Co2Ga5", "space_group": "P2/m", "property": "plasma frequency and Fermi velocity", "method": {"name": "r²SCAN", "program": "The DFT code and BoltzTraP2 26.3.1", "known_error": "In our tests on 28 metals, its plasma frequencies missed the measured ones by 13% in the median and were mostly too high, most of all in the magnets Fe and FeSn, at 1.7 and 2.6 times the measured."}, "notes": ["BoltzTraP2 interpolated the bands from 1277 irreducible k-points. The sums over the Fermi surface are at 300 K, without spin–orbit coupling. The plasma frequency is Drude's, unscreened. All electrons are taken to have one mean free path λ, which isn't calculated. Correlations that make electrons heavier are left out.", "These are the figures of the magnetic order that is given, and can change much with that order.", "The remaining notes are on the crystal's structure and ground state.", "r²SCAN puts the magnetic metals Cr, Fe and Co too low in energy beside many of their compounds, so one that has been made can seem unstable, most of all where that element is among its competing phases.", "r²SCAN can give a metal moments that are too large, or that the real one lacks, and can choose the wrong order."], "structure": {"cell": {"a": 6.665, "b": 2.948, "c": 8.34, "beta": 94.5}, "sites": [["Ti", "2m", 0.2758, 0, 0.5597], ["Ti", "2m", 0.3219, 0, 0.1372], ["Co", "2n", 0.4246, 0.5, 0.3597], ["Ga", "1b", 0, 0.5, 0], ["Ga", "2n", 0.046, 0.5, 0.3217], ["Ga", "2n", 0.3309, 0.5, 0.8515]], "relaxed_in": "r²SCAN", "starting_structure": "a calculated one from the Open Quantum Materials Database"}, "values": {"plasma_frequency_eV": 2.64, "rms_fermi_velocity_1e5_m_per_s": 3.28, "resistivity_times_mean_free_path_1e-16_ohm_m2": 24.6, "lowest_plasma_frequency_eV": 1.66, "highest_plasma_frequency_eV": 3.57, "resistivity_times_mean_free_path_along_best_axis_1e-16_ohm_m2": 14.5, "resistivity_times_mean_free_path_along_worst_axis_1e-16_ohm_m2": 56.4}, "ground_state": {"method": "r²SCAN", "program": "dft", "energy_above_hull_meV_per_atom": 63, "magnetic_order": "antiferromagnetic"}, "notes_on_the_results": {"notes": ["The plasma frequency is 3.57 eV along b, 2.32 at 5° from [101] and 1.66 at 18° from [10−1], with a root mean square of 2.64. On their own k-mesh, these sums have 0.37 states per eV and atom at the Fermi level.", "The resistivity times λ is 14.5 × 10⁻¹⁶ Ω m² along b, 28.5 at 5° from [101] and 56.4 at 18° from [10−1], with a harmonic mean of 24.6."]}, "run_times": {"this_property": ["r²SCAN single point with band energies, 10 runs (22 atoms, 270 k-points, spin-polarised): from 70 s (bands at 72 k-points) to 2.9 min (bands at 426 k-points) on 16 vCPUs, summing to 22 min.", "BoltzTraP2, band interpolation and Boltzmann transport, 4 runs (22 atoms, 22 bands): from 5 s (72 irreducible k-points) to 18 s (1,277 irreducible k-points) on 4 vCPUs (AMD EPYC), summing to 36 s.", "Together these used 5.9 vCPU-hours."]}}